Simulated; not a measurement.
{"formula": "Rb2Cu2ThSe4", "space_group": "C2/m", "property": "orbital make-up of the electronic states", "method": {"name": "r²SCAN+rVV10, with Löwdin's projections of the states", "program": "our DFT code", "known_error": "In our tests on 61 crystals, our DFT code and VASP agreed within 0.05 eV on a centre and 1 point on a share nine times in ten, but another choice of orbitals often changes a share by 10 to 60% of itself, and typically moves a centre by 0.1 eV, or by 0.3 for an early metal's d and 0.7 for a metal's p."}, "notes": ["Our DFT code projects the states on free atoms' orbitals, made orthogonal by Löwdin's method, and our own script averages over energy, so counts and shares are approximate.", "A shell's centre is the mean energy of the middle 80% of its filled states, over all its element's atoms, and its marks are the means around their 10% and 90% points. Its count includes its share of the bonds, so a formally empty shell has one too.", "Energies are from the valence-band top, and states are counted down to −12 eV, or −17 for Rb 4p, Th 6d and Se 4p. A shell may have gaps between its marks, so its centre is a mean and needn't be a level. Weight in a distant band can pull a mark far out, and the centre too.", "The shares of the highest filled and the lowest empty state are means over any states that are degenerate with them. Those within 0.3 eV can differ, since a flatter band nearby can outweigh that state.", "In reality the 5f states of Th are much changed by spin–orbit coupling and by correlation, which are left out, so their figures are only a rough guide.", "The rest of the states lies in shells that aren't named, such as most elements' outer s, or in no orbital, as between the atoms. Most metals' empty p shells aren't projected on, so their neighbours' counts and shares take in part of that weight.", "The d shell of Th is wide enough to take in part of the neighbours' states, so its weight in the filled states can be too high.", "The f shell of Th is empty in the free atom, so its count is mixed in from other states, and its weight in the filled states depends much on the projection.", "r²SCAN puts the empty f levels of Th too low, so their share of the lowest empty states can be too high.", "These states are calculated without spin–orbit coupling, which would split Rb 4p, Se 4p, Th 5f and Th 6d.", "The remaining notes are on the crystal's structure and ground state.", "r²SCAN+rVV10 puts Cu's and Ag's filled d levels too high, so such a compound's gap is typically 0.6 to 1.1 eV too narrow, and can close."], "structure": {"cell": {"a": 15.104, "b": 4.166, "c": 8.058, "beta": 109.21}, "sites": [["Rb", "4i", 0.1381, 0, 0.5627], ["Cu", "4i", 0.3206, 0, 0.012], ["Th", "2a", 0, 0, 0], ["Se", "4i", 0.2015, 0, 0.1697], ["Se", "4i", 0.4777, 0, 0.2373]], "relaxed_in": "r²SCAN+rVV10", "starting_structure": "a calculated one from the Alexandria database"}, "values": {"filled_shells": {"Rb 4p": {"electrons_per_atom": 6.0, "centre_eV": -11.66, "lower_mark_eV": -12.0, "upper_mark_eV": -11.5}, "Cu 3d": {"electrons_per_atom": 9.8, "centre_eV": -1.93, "lower_mark_eV": -3.4, "upper_mark_eV": -0.8}, "Th 6d": {"electrons_per_atom": 2.4, "centre_eV": null, "lower_mark_eV": null, "upper_mark_eV": -1.4}, "Th 5f": {"electrons_per_atom": 0.7, "centre_eV": -1.9, "lower_mark_eV": -3.8, "upper_mark_eV": -0.6}, "Se 4p": {"electrons_per_atom": 4.8, "centre_eV": -3.03, "lower_mark_eV": -4.6, "upper_mark_eV": -0.9}}, "shares_within_0.3_eV_of_the_valence_band_top_percent": {"Cu 3d": 47, "Se 4p": 45, "Th 6d": 3, "Th 5f": 3, "the rest": 2}, "shares_within_0.3_eV_of_the_conduction_band_bottom_percent": {"Th 6d": 70, "Se 4p": 11, "Th 5f": 5, "Cu 3d": 2, "the rest": 12}, "shares_of_the_highest_filled_state_percent": {"Se 4p": 50, "Cu 3d": 44, "Th 5f": 5, "the rest": 1}, "shares_of_the_lowest_empty_state_percent": {"Th 6d": 76, "Se 4p": 9, "Cu 3d": 1, "the rest": 14}}, "ground_state": {"method": "r²SCAN+rVV10", "program": "our DFT code", "energy_above_hull_meV_per_atom": 0, "magnetic_order": "none"}, "notes_on_the_results": {"notes": ["Part of Th 6d lies far down, among the s bands, which pull its lower mark down to −12.3 eV, and can pull its centre too, which comes out at −4.17 eV, so neither is given as a value.", "The highest energy at which Rb 4p holds most of the states is −11.41 eV, and the next band begins 6.05 eV above that."]}, "run_times": {"this_property": ["Our DFT code, r²SCAN+rVV10 single point with density of states (9 atoms, 196 k-points, 1,568-point k-mesh for the density of states): 42 s on 16 vCPUs (AMD EPYC)."]}}